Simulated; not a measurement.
{"formula": "RbMgScF6", "space_group": "Imma", "property": "orbital make-up of the electronic states", "method": {"name": "r²SCAN, with Löwdin's projections of the states", "program": "our DFT code", "known_error": "In our tests on 61 crystals, our DFT code and VASP agreed within 0.05 eV on a centre and 1 point on a share nine times in ten, but another choice of orbitals often changes a share by 10 to 60% of itself, and typically moves a centre by 0.1 eV, or by 0.3 for an early metal's d and 0.7 for a metal's p."}, "notes": ["Our DFT code projects the states on free atoms' orbitals, made orthogonal by Löwdin's method, and our own script averages over energy, so counts and shares are approximate.", "A shell's centre is the mean energy of the middle 80% of its filled states, over all its element's atoms, and its marks are the means around their 10% and 90% points. Its count includes its share of the bonds, so a formally empty shell has one too.", "What a shell has below the lowest energy that is counted, as in the 2s bands of N, O and F, is left out, so its count can be short.", "Energies are from the valence-band top, and states are counted down to −12 eV, or −17 for Rb 4p. A shell may have gaps between its marks, so its centre is a mean and needn't be a level. Weight in a distant band can pull a mark far out, and the centre too.", "The shares of the highest filled and the lowest empty state are means over any states that are degenerate with them. Those within 0.3 eV can differ, since a flatter band nearby can outweigh that state.", "The rest of the states lies in shells that aren't named, such as most elements' outer s, or in no orbital, as between the atoms. At the lowest empty state it is so large that the named shells are a poor description. Most metals' empty p shells aren't projected on, so their neighbours' counts and shares take in part of that weight.", "The d shell of Sc is wide enough to take in part of the neighbours' states, so its weight in the filled states can be too high.", "These states are calculated without spin–orbit coupling, which would split Rb 4p.", "The remaining notes are on the crystal's structure and ground state.", "The gap of a halide in r²SCAN is typically 25 to 35% too narrow, by our tests."], "structure": {"cell": {"a": 7.288, "b": 7.575, "c": 10.54}, "sites": [["Rb", "4e", 0, 0.25, 0.5766], ["Mg", "4c", 0.25, 0.25, 0.25], ["Sc", "4a", 0, 0, 0], ["F", "4e", 0, 0.25, 0.3085], ["F", "4e", 0, 0.25, 0.9272], ["F", "16j", 0.2012, 0.0633, 0.1203]], "relaxed_in": "r²SCAN", "starting_structure": "a calculated one from the Alexandria database"}, "values": {"filled_shells": {"Rb 4p": {"electrons_per_atom": 6.0, "centre_eV": -7.54, "lower_mark_eV": -7.7, "upper_mark_eV": -7.5}, "Sc 3d": {"electrons_per_atom": 1.0, "centre_eV": -2.52, "lower_mark_eV": -3.3, "upper_mark_eV": -1.3}, "F 2p": {"electrons_per_atom": 5.7, "centre_eV": -1.59, "lower_mark_eV": -2.9, "upper_mark_eV": -0.4}}, "shares_within_0.3_eV_of_the_valence_band_top_percent": {"F 2p": 99, "the rest": 1}, "shares_within_0.3_eV_of_the_conduction_band_bottom_percent": {"Sc 3d": 89, "F 2p": 7, "the rest": 3}, "shares_of_the_highest_filled_state_percent": {"F 2p": 99, "the rest": 1}, "shares_of_the_lowest_empty_state_percent": {"Sc 3d": 49, "F 2p": 5, "the rest": 47}}, "ground_state": {"method": "r²SCAN", "program": "our DFT code", "energy_above_hull_meV_per_atom": 21, "magnetic_order": "none"}, "notes_on_the_results": {"notes": ["The highest energy at which Rb 4p holds most of the states is −7.43 eV, and the next band begins 3.85 eV above that."]}, "run_times": {"this_property": ["Our DFT code, r²SCAN single point with density of states (18 atoms, 5×5×5 k-mesh, 11×11×11 k-mesh for the density of states): 33 s on 16 vCPUs (Intel Xeon)."]}}